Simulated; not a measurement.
{"stack_from_the_bottom_up": "Cu(111) | 7 atomic planes of N-terminated TiN(111) | Cu(111)", "subject": "The electrical resistance and the adhesion of a thin crystalline layer between two conductors, as at the floor of a via in a chip's wiring.", "series": ["Conductors on both sides of 7 atomic planes of N-terminated TiN(111) (what changes is the conductor, and with it the match of the lattices)", "Cu(111) | 7 atomic planes of N-terminated TiN(111) | another conductor (what changes is that conductor, and with it the match of the lattices)", "Films of N-terminated TiN(111) between two crystals of Cu(111) (what changes is the film's thickness)", "Liners between two crystals of Cu(111) (what changes is the liner, which is one sheet, a film of about 1 nm, or a few such films)"], "method": {"structure": "Plane-wave PAW r²SCAN in our DFT code, at 0 K, with a smooth cutoff centred on 510 eV and no spin–orbit coupling. The slab has 193 atoms and 71 Å², with vacuum beyond it and a dipole correction. Its crystals share one plane lattice, at which each bulk was relaxed along the normal. Each lead's outer planes keep that bulk's spacing, and the upper ones move as one block. The rest was relaxed with 12 k-points in the plane and 0.2 eV of Gaussian smearing, without spin.", "search": "The learned potentials PET-MAD-XS and PET-MAD proposed forms, in 360 relaxations and short anneals. Those varied each crystal's translation and twin, and the number of each lead's atoms at its face (by whole formula units), which come from or go to its bulk. 2 of 2 independent searches ended within 0.01 J/m² of PET-MAD's lowest. r²SCAN relaxed 6 forms, and the lowest that kept both leads' crystals whole is given. The faces, their terminations and orientation, and the repeat were chosen, and not searched. The interfaces were kept sharp, so mixing and reaction weren't tried.", "resistance": "Landauer transmission at zero bias between two semi-infinite perfect crystals, from plane-wave PAW DFT in our DFT code, in r²SCAN, PBEsol and LAK (the meta-GGA of Lebeda, Aschebrock and Kümmel), all on one structure. The junction's potential comes from a slab of 323 atoms, with about 15 Å or more of each crystal, k-points that span 38 Å or more, a Gaussian smearing of 0.1 eV and no search for lower electronic states. Each crystal's potential comes from a bulk run of its own. The plane waves fade out smoothly around 510 eV in r²SCAN, 480 eV in PBEsol and 570 eV in LAK. The conductance per area, G, is averaged over the electrons' energies at 300 K, with the atoms at rest, and is summed over 74 inequivalent k-points in r²SCAN, on a fixed mesh of 12×12. With G₁ and G₂ the perfect crystals' ballistic conductances, the specific resistance is 1/G − (1/G₁ + 1/G₂)/2, a formula that takes the arriving electrons' directions to be randomised. 1 fΩ m² is 10⁻¹⁵ Ω m².", "adhesion": "The work of adhesion parts two materials. A bare lead is left with a perfect, pure face, for which any atoms come from or go to its bulk, and a film stays on its other side. The stack has the same layers from both ends, so only its upper side was parted. Each half keeps the stack's plane lattice, and was shaken and relaxed by r²SCAN, with no search for reconstructions. The energies are single points with 28 k-points and 0.15 eV of smearing, extrapolated to none, each with a search for lower electronic states, which tries other magnetic orders in r²SCAN only. PBEsol and RPBE use r²SCAN's structures, scaled evenly to their own mean volume of the two leads."}, "checks_and_errors": {"resistance": "This method missed its lab check. On sharp joins of 27 pairs of elemental metals, the main method differed from the resistances measured in cold, mostly sputtered multilayers by a factor of 1.8 on average, with 16 too high, and several off by over threefold. A magnet counted by a quarter of the sum of its two spins' resistances. Without the 4 pairs that mix most in those samples the mean factor was 1.6. Where two pairs' measurements differ by over 75%, it ordered them rightly 83% of the time. Through a layer of h-BN it was many orders of magnitude under the one measurement, whose transferred sheet may not have been in clean contact. We found no usable measurement for a conducting liner, a residue or a compound's join. As a second code, SIESTA with TBtrans repeated 88 of our smaller junctions in PBEsol, on the same structures and by the same formula. Of those, 53 had a liner or residue, and 81 were drawn at random. It gave no result on 2 more. It hadn't finished 2 more. Our DFT code's whole resistance differed from SIESTA's by a median 1.9%, and by at most 17%.", "adhesion": "Works of adhesion missed our lab check, on 12 similar pairs, nearly all with Cu. Clean cells at 0 K differed from the measurements, most of which were made hot, by 99% of their size on average (10 too high).", "our_tests_of_these_stacks": "In 12 stacks, longer leads with refined k-points moved the resistance by under 4%, but by 9% through graphene. In eight, denser k-points moved the work by under 1%. Relaxing 4 Å more of each lead moved the work by up to 3%, and the resistance by up to 4% in six joins and by 5, 9 and 21% through three crystalline films. In 11 such stacks drawn at random, a search of twice the effort from another seed found a form over 0.01 J/m² lower once, by 0.08 J/m². The match matters more: Mo(001) | TiN(001) | Mo(001) had about three times the resistance and twice the adhesion with Mo[100] along TiN[110], atom for atom, as with their cube axes aligned, at 8:9 cells.", "limits": "The film has no vacancies or grain boundaries, and its atoms are at rest, so it lacks a real film's own resistivity, and its resistance needn't rise with its thickness. A real liner is often amorphous, off its formula or oxidised. A small repeat has no widely spaced misfit dislocations, and fixes the crystals' orientation and strain."}, "layers_in_r²SCAN": {"lower Cu": {"crystal": "fcc", "surface_cells": 13, "principal_strains_in_the_plane_percent": [-0.5, -0.5], "strain_along_the_normal_percent": 0.4}, "TiN": {"crystal": "rock salt", "surface_cells": 9, "principal_strains_in_the_plane_percent": [1.0, 1.0], "height_from_its_lowest_atom_to_its_highest_A": 7.12, "mean_and_largest_distance_of_an_atom_from_its_crystal's_site_A": [0.07, 0.22], "least_angle_between_its_closest_rows_of_metal_atoms_and_those_of_the_crystal_below_deg": 14}, "upper Cu": {"crystal": "fcc", "surface_cells": 13, "principal_strains_in_the_plane_percent": [-0.5, -0.5], "strain_along_the_normal_percent": 0.4, "least_angle_between_its_closest_rows_of_metal_atoms_and_those_of_the_crystal_below_deg": 14, "orientation": "the lower lead's, turned by 180° about the normal"}, "atoms_added_to_the_lower_and_the_upper_lead's_perfect_face": [0, 0]}, "resistance": {"by_method": {"r²SCAN": {"specific_resistance_fOhm_m2": 2.62, "conductance_per_fOhm_m2": 0.2841, "perfect_crystal's_ballistic_conductance_per_fOhm_m2": 1.12, "percent_of_channels_reflected": 74.5, "change_in_the_resistance_on_every_other_k_point_percent": 1.1}, "PBEsol": {"specific_resistance_fOhm_m2": 2.2, "conductance_per_fOhm_m2": 0.3225, "perfect_crystal's_ballistic_conductance_per_fOhm_m2": 1.11, "percent_of_channels_reflected": 71.0, "change_in_the_resistance_on_every_other_k_point_percent": 0.8}, "LAK": {"specific_resistance_fOhm_m2": 2.89, "conductance_per_fOhm_m2": 0.2637, "perfect_crystal's_ballistic_conductance_per_fOhm_m2": 1.11, "percent_of_channels_reflected": 76.3, "change_in_the_resistance_on_every_other_k_point_percent": 1.3}}, "range_across_methods_as_percent_of_their_mean": 26.9, "what_it_adds_to_a_via_of_10_by_10_nm_in_r²SCAN_ohm": 26.2}, "adhesion": {"TiN | upper Cu": {"work_of_adhesion_J_m2": {"r²SCAN": 1.85, "PBEsol": 2.19, "RPBE": 0.94}, "work_functions_of_the_parted_faces_in_r²SCAN_eV": {"lower half": 6.61, "upper half": 4.87}}}, "other_low_forms": [{"upper_lead's_orientation": "turned by 180° about the normal from the given form's", "r²SCAN_energy_over_the_given_form_J_m2": 0.04, "atoms_added_to_the_lower_and_the_upper_lead's_perfect_face": [-1, 0], "r²SCAN_specific_resistance_fOhm_m2": 2.84}], "bonds_and_charges_in_r²SCAN": {"lower Cu | TiN": {"spacing_of_the_two_first_layers_A": 1.75, "their_ranges_of_heights_A": [0.15, 0.13], "pairs_of_the_two_materials": {"Cu-N": {"shortest_A": 1.91, "within_2.44_A": {"per_nm2": 21.1, "mean_A": 2.08}}, "Cu-Ti": {"shortest_A": 2.75, "within_3.32_A": {"per_nm2": 22.5, "mean_A": 2.99}}}, "atoms_at_the_interface": {"lower Cu": {"Cu": {"atoms": 13, "mean_bader_charge_e": 0.24}}, "TiN": {"N": {"atoms": 9, "mean_bader_charge_e": -1.51}}}}, "TiN | upper Cu": {"spacing_of_the_two_first_layers_A": 1.75, "their_ranges_of_heights_A": [0.15, 0.17], "pairs_of_the_two_materials": {"N-Cu": {"shortest_A": 1.91, "within_2.44_A": {"per_nm2": 22.5, "mean_A": 2.09}}, "Ti-Cu": {"shortest_A": 2.77, "within_3.32_A": {"per_nm2": 26.7, "mean_A": 3.04}}}, "atoms_at_the_interface": {"TiN": {"N": {"atoms": 9, "mean_bader_charge_e": -1.51}}, "upper Cu": {"Cu": {"atoms": 13, "mean_bader_charge_e": 0.24}}}}, "the leads' deeper relaxed planes": {"lower Cu": {"Cu": {"atoms": 26, "mean_bader_charge_e": 0.01}}, "upper Cu": {"Cu": {"atoms": 26, "mean_bader_charge_e": 0.01}}}, "net_bader_charge_e_per_nm2": {"lower Cu": 4.5, "TiN": -9.0, "upper Cu": 4.5}}, "structure": {"about": "The relaxed slab. Its first 26 atoms and its next 26 are perfect crystal, which the lower and the upper lead continue.", "cell_A": [[9.0703, 0.0, 0.0], [-4.5351, 7.8551, 0.0], [0.0, 0.0, 41.0]], "atoms_A": [["Cu", 4.884, 4.028, 8.572], ["Cu", 4.186, 6.445, 8.572], ["Cu", 8.024, 1.007, 8.572], ["Cu", -1.744, 3.424, 8.572], ["Cu", -2.442, 5.841, 8.572], ["Cu", 1.395, 0.403, 8.572], ["Cu", 0.698, 2.82, 8.572], ["Cu", 0.0, 5.237, 8.572], ["Cu", -0.698, 7.654, 8.572], ["Cu", 3.14, 2.216, 8.572], ["Cu", 2.442, 4.632, 8.572], ["Cu", 1.744, 7.049, 8.572], ["Cu", 5.582, 1.611, 8.572], ["Cu", 3.837, 5.035, 6.5], ["Cu", 3.14, 7.452, 6.5], ["Cu", 6.977, 2.014, 6.5], ["Cu", 6.279, 4.431, 6.5], ["Cu", -3.489, 6.848, 6.5], ["Cu", 0.349, 1.41, 6.5], ["Cu", -0.349, 3.827, 6.5], ["Cu", -1.047, 6.244, 6.5], ["Cu", 2.791, 0.806, 6.5], ["Cu", 2.093, 3.223, 6.5], ["Cu", 1.395, 5.64, 6.5], ["Cu", 5.233, 0.201, 6.5], ["Cu", 4.535, 2.618, 6.5], ["Cu", 0.624, 7.628, 31.457], ["Cu", 1.322, 5.211, 31.457], ["Cu", 2.019, 2.794, 31.457], ["Cu", 2.717, 0.377, 31.457], ["Cu", -1.12, 5.815, 31.457], ["Cu", -0.423, 3.398, 31.457], ["Cu", 0.275, 0.981, 31.457], ["Cu", -3.562, 6.419, 31.457], ["Cu", 6.206, 4.002, 31.457], ["Cu", 6.903, 1.585, 31.457], ["Cu", 3.066, 7.023, 31.457], ["Cu", 3.764, 4.606, 31.457], ["Cu", 4.461, 2.189, 31.457], ["Cu", 4.112, 0.78, 33.529], ["Cu", 0.275, 6.218, 33.529], ["Cu", 0.973, 3.801, 33.529], ["Cu", 1.67, 1.384, 33.529], ["Cu", -2.167, 6.822, 33.529], ["Cu", -1.469, 4.405, 33.529], ["Cu", -0.772, 1.988, 33.529], ["Cu", 4.461, 7.426, 33.529], ["Cu", 5.159, 5.009, 33.529], ["Cu", 5.857, 2.592, 33.529], ["Cu", 6.554, 0.175, 33.529], ["Cu", 2.717, 5.613, 33.529], ["Cu", 3.415, 3.197, 33.529], ["Cu", 8.068, 0.97, 14.757], ["Cu", -1.695, 3.346, 14.712], ["Cu", -2.508, 5.779, 14.72], ["Cu", 1.37, 0.418, 14.837], ["Cu", 0.769, 2.876, 14.723], ["Cu", -0.037, 5.264, 14.703], ["Cu", -0.809, 7.653, 14.759], ["Cu", 3.167, 2.25, 14.857], ["Cu", 2.473, 4.697, 14.749], ["Cu", 1.695, 7.064, 14.767], ["Cu", 5.589, 1.531, 14.811], ["Cu", 4.924, 3.942, 14.767], ["Cu", 4.168, 6.422, 14.818], ["Cu", 6.964, 1.975, 12.711], ["Cu", 6.286, 4.406, 12.696], ["Cu", -3.505, 6.863, 12.728], ["Cu", 0.341, 1.42, 12.714], ["Cu", -0.347, 3.821, 12.689], ["Cu", -1.074, 6.243, 12.695], ["Cu", 2.761, 0.826, 12.735], ["Cu", 2.12, 3.234, 12.711], ["Cu", 1.395, 5.631, 12.701], ["Cu", 5.2, 0.175, 12.715], ["Cu", 4.539, 2.588, 12.728], ["Cu", 3.869, 5.028, 12.717], ["Cu", 3.129, 7.429, 12.714], ["Cu", 5.927, 3.01, 10.634], ["Cu", 5.235, 5.437, 10.635], ["Cu", -0.007, -0.003, 10.64], ["Cu", -0.706, 2.409, 10.63], ["Cu", -1.398, 4.829, 10.623], ["Cu", -2.103, 7.252, 10.639], ["Cu", 1.739, 1.81, 10.639], ["Cu", 1.047, 4.222, 10.628], ["Cu", 0.344, 6.637, 10.63], ["Cu", 4.178, 1.2, 10.644], ["Cu", 3.493, 3.619, 10.64], ["Cu", 2.793, 6.032, 10.636], ["Cu", 6.62, 0.59, 10.637], ["N", -0.076, 0.315, 16.462], ["N", 2.921, 0.32, 16.501], ["N", 5.971, 0.314, 16.48], ["N", 2.967, 5.571, 16.48], ["N", -3.11, 5.559, 16.549], ["N", -0.074, 5.556, 16.588], ["N", 1.438, 2.932, 16.545], ["N", 4.458, 2.931, 16.474], ["N", -1.593, 2.933, 16.582], ["Ti", 7.492, 1.186, 17.511], ["Ti", 1.421, 1.178, 17.527], ["Ti", 4.459, 1.188, 17.465], ["Ti", 1.444, 6.434, 17.517], ["Ti", 4.45, 6.433, 17.556], ["Ti", -1.589, 6.421, 17.474], ["Ti", -0.076, 3.808, 17.463], ["Ti", 2.93, 3.83, 17.482], ["Ti", 5.965, 3.82, 17.472], ["N", 2.945, 7.307, 18.8], ["N", -3.096, 7.305, 18.816], ["N", -0.086, 7.311, 18.809], ["N", 1.441, 4.678, 18.81], ["N", 4.46, 4.672, 18.81], ["N", -1.594, 4.68, 18.834], ["N", -0.076, 2.062, 18.821], ["N", 2.952, 2.062, 18.808], ["N", 5.959, 2.06, 18.812], ["Ti", 5.977, 0.304, 20.008], ["Ti", -0.093, 0.314, 20.024], ["Ti", 2.945, 0.312, 20.017], ["Ti", -0.064, 5.557, 20.01], ["Ti", 2.95, 5.567, 20.009], ["Ti", -3.109, 5.567, 20.024], ["Ti", -1.588, 2.934, 20.021], ["Ti", 1.437, 2.941, 20.014], ["Ti", 4.452, 2.942, 20.007], ["N", 1.428, 6.428, 21.223], ["N", 4.463, 6.42, 21.228], ["N", -1.583, 6.414, 21.219], ["N", -0.088, 3.809, 21.221], ["N", 2.949, 3.811, 21.211], ["N", 5.976, 3.81, 21.219], ["N", 7.474, 1.203, 21.224], ["N", 1.431, 1.193, 21.206], ["N", 4.463, 1.194, 21.203], ["Ti", -0.069, 7.3, 22.539], ["Ti", 2.95, 7.287, 22.478], ["Ti", -3.11, 7.295, 22.549], ["Ti", -1.582, 4.686, 22.565], ["Ti", 1.443, 4.69, 22.491], ["Ti", 4.44, 4.68, 22.52], ["Ti", 5.971, 2.044, 22.537], ["Ti", -0.067, 2.052, 22.556], ["Ti", 2.943, 2.061, 22.567], ["N", -0.052, 5.545, 23.537], ["N", 2.942, 5.566, 23.578], ["N", -3.097, 5.547, 23.533], ["N", -1.601, 2.928, 23.57], ["N", 1.435, 2.944, 23.462], ["N", 4.456, 2.943, 23.475], ["N", 5.973, 0.321, 23.533], ["N", -0.091, 0.309, 23.49], ["N", 2.947, 0.312, 23.432], ["Cu", 3.704, 4.645, 25.257], ["Cu", 4.406, 2.292, 25.299], ["Cu", 0.656, 7.694, 25.298], ["Cu", 1.294, 5.213, 25.216], ["Cu", 1.924, 2.777, 25.316], ["Cu", 2.749, 0.389, 25.326], ["Cu", -1.037, 5.823, 25.265], ["Cu", -0.481, 3.332, 25.241], ["Cu", 0.243, 0.886, 25.309], ["Cu", -3.496, 6.387, 25.293], ["Cu", 6.203, 4.046, 25.151], ["Cu", 6.859, 1.589, 25.186], ["Cu", 3.063, 6.99, 25.232], ["Cu", 2.689, 5.612, 27.314], ["Cu", 3.376, 3.206, 27.331], ["Cu", 4.118, 0.806, 27.335], ["Cu", 0.277, 6.243, 27.322], ["Cu", 0.93, 3.814, 27.312], ["Cu", 1.652, 1.373, 27.337], ["Cu", -2.156, 6.818, 27.332], ["Cu", -1.487, 4.41, 27.3], ["Cu", -0.78, 1.977, 27.313], ["Cu", 4.461, 7.388, 27.33], ["Cu", 5.145, 4.981, 27.303], ["Cu", 5.86, 2.603, 27.289], ["Cu", 6.577, 0.188, 27.308], ["Cu", 1.668, 6.624, 29.392], ["Cu", 2.352, 4.203, 29.395], ["Cu", 3.057, 1.785, 29.403], ["Cu", -0.774, 7.229, 29.401], ["Cu", -0.086, 4.813, 29.391], ["Cu", 0.615, 2.392, 29.396], ["Cu", -3.218, 7.822, 29.403], ["Cu", -2.524, 5.406, 29.39], ["Cu", 7.248, 2.994, 29.385], ["Cu", 7.953, 0.573, 29.395], ["Cu", 4.106, 6.002, 29.392], ["Cu", 4.803, 3.59, 29.39], ["Cu", 5.513, 1.185, 29.39]]}, "run_times": ["r²SCAN relaxation of a bulk crystal, in our DFT code, 2 runs (1 to 2 atoms): 4 to 5 s each on 8 vCPUs (AMD EPYC).", "r²SCAN relaxation of the bulk crystals on their common plane lattice, in our DFT code (1 atoms): 33 s on 8 vCPUs (AMD EPYC).", "search for the stack's forms with the learned potentials PET-MAD-XS and PET-MAD, 2 runs (193 atoms): 1,153 to 1,379 s each on 16 vCPUs (AMD EPYC, Intel Xeon).", "r²SCAN relaxation of the stack, in our DFT code, 6 runs (191 to 193 atoms): 27 to 48 s each on one H200.", "r²SCAN single point of a strained bulk crystal, in our DFT code (1 atoms): 19 s on 8 vCPUs (AMD EPYC).", "r²SCAN single point, in our DFT code, 4 runs (65 to 193 atoms): 47 to 152 s each on one H200.", "r²SCAN relaxation of one of the parted halves, in our DFT code, 2 runs (65 to 128 atoms): 11 to 22 s each on one H200.", "PBEsol relaxation of a bulk crystal, in our DFT code (1 atoms): 6 s on 8 vCPUs (AMD EPYC).", "PBEsol single point, in our DFT code, 3 runs (65 to 193 atoms): 25 to 70 s each on one H200.", "RPBE relaxation of a bulk crystal, in our DFT code (1 atoms): 6 s on 8 vCPUs (AMD EPYC).", "RPBE single point, in our DFT code, 3 runs (65 to 193 atoms): 27 to 73 s each on one H200.", "r²SCAN transmission in our DFT code, 2 runs (322 to 323 atoms): 165 to 184 s each on one H200.", "PBEsol transmission in our DFT code (323 atoms): 140 s on one H200.", "LAK transmission in our DFT code (323 atoms): 197 s on one H200."]}